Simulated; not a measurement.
{"formula": "Mg5Pt3", "space_group": "C2/m", "property": "plasma frequency and Fermi velocity", "method": {"name": "r²SCAN", "program": "The DFT code and BoltzTraP2 26.3.1", "known_error": "In our tests on 28 metals, its plasma frequencies missed the measured ones by 13% in the median and were mostly too high, most of all in the magnets Fe and FeSn, at 1.7 and 2.6 times the measured."}, "notes": ["BoltzTraP2 interpolated the bands from 1646 irreducible k-points. The sums over the Fermi surface are at 300 K, without spin–orbit coupling. The plasma frequency is Drude's, unscreened. All electrons are taken to have one mean free path λ, which isn't calculated. Correlations that make electrons heavier are left out."], "values": {"plasma_frequency_eV": 4.48, "rms_fermi_velocity_1e5_m_per_s": 6.58, "resistivity_times_mean_free_path_1e-16_ohm_m2": 17.3, "lowest_plasma_frequency_eV": 4.31, "highest_plasma_frequency_eV": 4.77, "resistivity_times_mean_free_path_along_best_axis_1e-16_ohm_m2": 15.5, "resistivity_times_mean_free_path_along_worst_axis_1e-16_ohm_m2": 18.5}, "structure": {"cell": {"a": 5.427, "b": 14.43, "c": 7.479, "beta": 106.5}, "sites": [["Mg", "4i", 0.2456, 0, 0.4863], ["Mg", "8j", 0.1282, 0.3198, 0.7053], ["Mg", "8j", 0.1853, 0.1042, 0.8606], ["Pt", "4g", 0, 0.25, 0], ["Pt", "4h", 0, 0.1608, 0.5], ["Pt", "4i", 0.4015, 0, 0.1717]], "relaxed_in": "r²SCAN", "starting_structure": "a calculated one from the Alexandria database"}, "ground_state": {"method": "r²SCAN", "program": "dft", "energy_above_hull_meV_per_atom": 42, "magnetic_order": "none"}, "notes_on_the_results": {"notes": ["The plasma frequency is 4.77 eV at 12° from c, 4.33 at 12° from the normal to the bc plane and 4.31 along b, with a root mean square of 4.48. On their own k-mesh, these sums have 0.31 states per eV and atom at the Fermi level.", "The resistivity times λ is 15.5 × 10⁻¹⁶ Ω m² at 7° from c, 18.2 along b and 18.5 at 7° from the normal to the bc plane, with a harmonic mean of 17.3."]}, "run_times": {"this_property": ["r²SCAN single point with band energies, 8 runs (16 atoms, 192 k-points): from 14 s (bands at 98 k-points) to 46 s (bands at 823 k-points) on 16 vCPUs (AMD EPYC), summing to 4.1 min.", "BoltzTraP2, band interpolation and Boltzmann transport, 4 runs (16 atoms, 8 bands): from 5 s (98 irreducible k-points) to 15 s (1,646 irreducible k-points) on 4 vCPUs (Intel Xeon), summing to 33 s.", "Together these used 67 vCPU-minutes."]}}